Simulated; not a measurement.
{"formula": "CuIn4SbS8", "space_group": "R3m", "property": "optical response and colour of a metal", "method": {"name": "r²SCAN", "program": "dft", "known_error": "In our tests on 21 metals, its reflectance near 633 nm missed the measured one by 4 percentage points in the median, but by 19 to 28 in copper, TiN and AuAl₂, and in an earlier test by 38 in VN."}, "notes": ["The spectrum is that of independent particles, without local fields or spin–orbit coupling. The free electrons' damping isn't calculated, but taken as 0.1 eV. The transitions between bands are smeared by 0.1 eV, and their lifetimes, which would smooth peaks and dips, are left out.", "A reflectance is a flat surface's at normal incidence, and the colour is that of its mirror reflection in daylight. They and ε are means over polarisations. The film is free-standing and has that mean ε, and the sunlight is AM1.5G. The sphere is far smaller than the wavelength, and a value for a range is a mean over photon energy.", "The remaining notes are on the crystal's structure and ground state.", "r²SCAN puts Cu's and Ag's filled d levels too high, so such a compound's gap is typically 0.6 to 1.1 eV too narrow, and can close."], "caution": "Some of these results are doubtful; see the notes after them.", "values": {"unscreened_plasma_energy_of_free_electrons_eV": null, "polarisation_of_plasmon_and_onset": "none, as they are those of the mean ε", "lowest_plasmon_eV": null, "interband_onset_eV": 1.61, "reflectance_percent": {"450 nm": 30, "550 nm": 32, "633 nm": 31, "650 nm": 31}, "permittivity_at_633_nm": {"ε1": 11, "ε2": 3.3}, "interband_ε2": {"0.5 eV": 0.19, "0.75 eV": 0.55, "1 eV": 0.39, "1.25 eV": 0.35, "1.5 eV": 0.59, "2 eV": 3.4, "3 eV": 6.0, "5 eV": 11}, "colour_CIELAB": {"L*": 63, "a*": -2, "b*": 2, "C*": 3}, "sunlight_absorbed_by_an_opaque_piece_percent": 71, "daylight_through_a_10_nm_film_percent": 55, "width_of_hyperbolic_range_eV": 0.0, "absorption_of_a_small_sphere_in_water_um2_per_um3": {"400 to 700 nm": 5.6, "700 to 1350 nm": 0.48}, "mean_interband_ε2_from_800_to_2500_nm": 0.45}, "structure": {"cell": {"a": 7.677, "c": 18.635}, "sites": [["Cu", "3a", 0, 0, 0], ["In", "3a", 0, 0, 0.2478], ["In", "9b", 0.1744, 0.8256, 0.4564], ["Sb", "3a", 0, 0, 0.6308], ["S", "3a", 0, 0, 0.3829], ["S", "3a", 0, 0, 0.8722], ["S", "9b", 0.1666, 0.8334, 0.7108], ["S", "9b", 0.1738, 0.8262, 0.201]], "relaxed_in": "r²SCAN", "starting_structure": "a calculated one from the Alexandria database"}, "ground_state": {"method": "r²SCAN", "program": "dft", "energy_above_hull_meV_per_atom": 39, "magnetic_order": "none"}, "notes_on_the_results": {"notes": ["In this method it is a semimetal, whose few free carriers depend on how the Fermi level is smeared. Their plasma energy comes out under 0.1 eV, which is too rough to count as a value, and the plasmon gets none either.", "Up to 8 eV, the mean ε₂ of the transitions between bands has local peaks of 0.57 at 0.7 eV, 9.6 at 3.6 eV and 11 at 5.0 eV. It first reaches 1 at 1.61 eV.", "Between 0.5 and 5 eV, a small sphere of it in water absorbs with its most prominent peak at 3.76 eV, where its cross-section for each volume is 20 μm² per μm³ and ε is 5.1 + 8.4i for the polarisation that absorbs most. By 5 eV that cross-section has risen further, to 33. The sphere's plasmon needs ε₁ near −3.5 and a small ε₂.", "From 5.40 eV to 5.73 eV, ε₁ is negative for one polarisation and positive for another. But to count as hyperbolic it has to be larger in size than ε₂ in both, and no such range is 0.05 eV wide. Within that stretch it comes nearest at 5.60 eV, where ε is 2.6 + 8.4i across c and −0.57 + 7.9i along c."]}, "run_times": {"this_property": ["r²SCAN single point with independent-particle optics (14 atoms, 6×6×6 k-mesh, 89 empty bands): 14 min on 4 vCPUs (AMD EPYC)."]}}